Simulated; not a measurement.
{"step": "a step that breaks H331–H332 and forms B118–H331 and N155–H332, which the search gave in place of B–N + H₂ → B–H + H–N", "site": "one of the stack's own B–N bonds", "place": "1.8 Å into the h-BN from interface 1, monolayer MoS₂ under h-BN", "stack": "h-BN on monolayer MoS₂", "model": "The clean cell has 330 atoms and is 11.4 × 19.8 Å in the plane. It repeats 6 Å of monolayer MoS₂ and 10 Å of h-BN, with no vacuum. The periodic stack alternates unstrained monolayer MoS₂ with three layers of h-BN, which are turned to fit its cell and compressed by about 0.3%. No bond crosses the van der Waals gaps. Its atoms and its period were relaxed in r²SCAN+rVV10, from one relative shift of the layers.", "method": "Plane-wave PAW DFT in our DFT code, with waves that fade out about a cutoff of 510 eV and end at 561, the one k-point (¼, ¼, ¼) and 0.01 eV of Gaussian smearing. A model of springs sketched routes for this step, with its possible partners and the sides from which they meet. PET-MAD and another learned potential followed those, and proposed 3 routes. The meta-GGA r²SCAN took a single point at each one's top, and relaxed the ends of each, with all atoms free in a fixed lattice. It ran a climbing-image nudged elastic band of five inner images on 1 of them. The screened hybrid HSE06 then relaxed that route's ends and band again. The values in the double range-separated hybrid HISS are single points on HSE06's structures. The values in the GGA RPBE are single points on r²SCAN's structures. In this stack r²SCAN has rVV10 and HSE06 has D3(BJ), and the others have no dispersion. The periodic images of each stage's fitted dipole are removed by this study's own model of layered dielectrics. In the model that corrects for periodic images, the sheet has its bulk crystal's permittivities over one layer's spacing, and a further 0.6 Å of vacuum, with smoothed edges, parts it from the insulator on each side. That width was fitted to the far atoms' potentials in 58 charged states of such stacks with glasses, and in five with h-BN. Every functional's start, top and end were solved with a search for lower electronic states. This is one step at one site of one model, and another mechanism can be lower. The energies have no vibrations, tunnelling or temperature.", "known_errors": "Against 10 measured activation energies of H₂'s reaction with dangling bonds and of the H's loss, with zero-point terms, HSE06 was 0.35 eV off on average (16% of their size). That missed our marks, but beat predicting no change between like cases. The others' mean misses were: HISS 0.36 eV (17%), r²SCAN 0.39 eV (18%). At the Si and Ge of a channel, its barriers counted from H₂ in the gas were on average 0.33 eV too low (21%), and its energies to free an H atom 0.48 eV too high (18%). Some of the measured barriers count from H₂ dissolved in the oxide, which could move that first error by 0.1 eV (6%) either way. Those are all in Si, SiGe, SiC or SiO₂, and no other material's, passivant's or step's energy was checked. In 162 cases drawn at random, a wider search from another seed found a top over 0.1 eV lower in r²SCAN for 11, by up to 1.05 eV (65% of its barrier). In 124 cases, VASP's r²SCAN barrier on the same structures differed by 0.01 eV on average (0.9%).", "notes": ["The path was begun for the named step, so a more direct one between these ends can be much lower.", "In HSE06 and r²SCAN the step between the relaxed ends differs from its name, as B118–N155 is bonded at both ends.", "In HSE06 and r²SCAN the program warned that an end may lie above its minimum, which would make the barrier from it too low.", "In HSE06 and r²SCAN an atom over 5 Å away moves by over 0.4 Å between the ends, so the energies may include a change in the stack itself."], "conventions": "The reaction energy is the end's less the start's. Each is this route's own local minimum, with the reactants or the products side by side, and their lowest form can lie well under it. Atoms keep their numbers in the clean stack, but for added ones and the site's own H, which follow those, and z runs across the layers. Each near atom is given in one periodic image, so a bond may cross the cell's edge. An IAO charge is an atom's charge in our DFT code's intrinsic atomic orbitals.", "bonds_in_HSE06": {"broken": ["H331–H332"], "formed": ["B118–H331", "N155–H332"]}, "barrier_eV": {"HSE06": 1.73, "HISS": 1.84, "r²SCAN": 1.79, "RPBE": 1.68}, "reverse_barrier_eV": {"HSE06": 0.55, "HISS": 0.6, "r²SCAN": 0.53, "RPBE": 0.55}, "reaction_energy_eV": {"HSE06": 1.18, "HISS": 1.24, "r²SCAN": 1.26, "RPBE": 1.14}, "eV over the neutral site alone and H₂ in the gas": {"start": {"HSE06": 0.83, "HISS": 0.98, "r²SCAN": 0.86, "RPBE": 1.37}, "top": {"HSE06": 2.56, "HISS": 2.82, "r²SCAN": 2.64, "RPBE": 3.06}, "end": {"HSE06": 2.0, "HISS": 2.22, "r²SCAN": 2.11, "RPBE": 2.51}}, "agreement_of_the_functionals": {"spread_of_the_barrier": "0.16 eV, or 9% of HSE06's barrier", "all_give_the_reaction_energy_one_sign": true}, "paths": {"HSE06": {"distance_along_it_angstrom": [0.0, 2.68, 5.74, 8.44, 11.39, 13.34, 16.15], "uncorrected_energy_eV": [0.0, 0.01, 0.06, 0.09, 0.1, 1.73, 1.18], "lengths_angstrom": {"B118–N155": [1.44, 1.44, 1.44, 1.44, 1.45, 1.58, 1.61], "B118–H331": [2.36, 2.39, 2.27, 2.17, 2.13, 1.36, 1.24], "N155–H332": [3.77, 3.32, 3.03, 2.77, 2.38, 1.21, 1.03], "H331–H332": [0.74, 0.74, 0.74, 0.74, 0.74, 1.14, 2.02]}}, "r²SCAN": {"distance_along_it_angstrom": [0.0, 1.84, 4.78, 7.18, 10.02, 11.89, 14.37], "uncorrected_energy_eV": [0.0, 0.01, 0.06, 0.1, 0.12, 1.79, 1.26], "lengths_angstrom": {"B118–N155": [1.44, 1.44, 1.44, 1.44, 1.45, 1.59, 1.61], "B118–H331": [2.47, 2.5, 2.26, 2.19, 2.17, 1.37, 1.24], "N155–H332": [3.43, 3.15, 3.03, 2.79, 2.38, 1.21, 1.04], "H331–H332": [0.74, 0.74, 0.74, 0.74, 0.74, 1.16, 2.05]}}}, "hydrogen's_vibrations_in_r²SCAN": {"moving_atoms_with_all_others_held": ["H331", "H332"], "harmonic_modes_per_cm": {"start": [85, 496, 502, 553, 804, 4329], "top": ["1093i", 926, 1122, 1214, 1703, 1927], "end": [1007, 1061, 1071, 1119, 2103, 3138], "H₂ in the gas": [4437]}, "zero_point_energy_to_add_eV": {"barrier": {"H": 0.008, "D": 0.005}, "top_over_H₂_in_the_gas": {"H": 0.15, "D": 0.11}, "reverse_barrier": {"H": -0.162, "D": -0.114}, "reaction_energy": {"H": 0.169, "D": 0.12}}}, "rates": {"about": "Estimates as (kT/h) exp(−barrier/kT), with any zero-point term above, and with no entropy or tunnelling. They are for atoms that already lie as at that end, so the supply of a reactant isn't in them. A barrier under 0.15 eV has none, nor has a path with no top between its ends, or an end that is held or that lies over a dip. The isotope ratio is from the harmonic partition functions of the modes above. An error of 0.1 eV is a factor of 18 at 125 °C, and of 6 at 400 °C.", "forward at 125 °C": {"log10_per_second": {"HSE06": -9.1, "HISS": -10.5, "r²SCAN": -9.8, "RPBE": -8.4}, "spread_in_decades": 2.1, "rate_over_that_with_D_for_every_moving_H": 1.8}, "forward at 400 °C": {"log10_per_second": {"HSE06": 0.1, "HISS": -0.7, "r²SCAN": -0.3, "RPBE": 0.5}, "spread_in_decades": 1.2, "rate_over_that_with_D_for_every_moving_H": 1.9}, "reverse at 125 °C": {"log10_per_second": {"HSE06": 8.0, "HISS": 7.4, "r²SCAN": 8.3, "RPBE": 8.0}, "spread_in_decades": 0.9, "rate_over_that_with_D_for_every_moving_H": 4.1}, "reverse at 400 °C": {"log10_per_second": {"HSE06": 10.2, "HISS": 9.9, "r²SCAN": 10.4, "RPBE": 10.2}, "spread_in_decades": 0.5, "rate_over_that_with_D_for_every_moving_H": 2.4}}, "electrons_in_HSE06": {"gap of monolayer MoS₂, eV": 2.12, "start": {"iao_charges": {"H331": 0.0, "H332": 0.0, "B118": 0.44, "N155": -0.46}}, "top": {"iao_charges": {"H331": -0.08, "H332": 0.34, "B118": 0.28, "N155": -0.48}}, "end": {"iao_charges": {"H331": -0.09, "H332": 0.34, "B118": 0.2, "N155": -0.44}, "localised orbitals over the valence edge of monolayer MoS₂": [{"eV": 0.35, "spin": "both", "filling": 1.0, "largest_shares": {"H331": 0.17, "N113": 0.12, "N119": 0.11, "N286": 0.04}}]}}, "ends_in_HSE06": {"start": [{"atom": "H331", "bonds_angstrom": {"H332": 0.742}}, {"atom": "H332", "bonds_angstrom": {"H331": 0.742}}, {"atom": "B118", "bonds_angstrom": {"N155": 1.442, "N119": 1.443, "N113": 1.445}, "bond_angles_degrees": [119.8, 120.0, 120.1]}, {"atom": "N155", "bonds_angstrom": {"B118": 1.442, "B160": 1.442, "B154": 1.442}, "bond_angles_degrees": [119.7, 120.1, 120.2]}], "end": [{"atom": "H331", "bonds_angstrom": {"B118": 1.237}}, {"atom": "H332", "bonds_angstrom": {"N155": 1.032}}, {"atom": "B118", "bonds_angstrom": {"H331": 1.237, "N113": 1.504, "N119": 1.505, "N155": 1.605}, "bond_angles_degrees": [101.6, 107.1, 107.2, 112.6, 112.6, 114.5]}, {"atom": "N155", "bonds_angstrom": {"H332": 1.032, "B160": 1.513, "B154": 1.514, "B118": 1.605}, "bond_angles_degrees": [97.4, 97.4, 98.6, 117.5, 118.5, 118.5]}]}, "near_atoms_in_HSE06_angstrom": {"start": {"H332": [-2.37, -0.69, -0.5], "H331": [-1.65, -0.85, -0.5], "N155": [0.73, 0.27, 1.42], "B118": [-0.63, -0.2, 1.53], "B160": [1.0, 1.68, 1.36], "B154": [1.82, -0.68, 1.36], "N113": [-0.9, -1.62, 1.56], "N119": [-1.72, 0.74, 1.55], "S17": [-1.56, 1.07, -2.08], "S14": [-0.65, -2.05, -2.09], "N161": [-0.09, 2.62, 1.36], "N149": [1.54, -2.09, 1.36], "B112": [0.18, -2.56, 1.43], "B124": [-1.45, 2.15, 1.42], "N209": [2.36, 2.15, 1.28], "N203": [3.18, -0.21, 1.31], "S30": [1.51, 0.26, -2.05], "S6": [-3.81, -1.27, -2.08], "B208": [3.45, 1.21, 1.29], "B97": [-3.09, 0.27, 1.54], "B94": [-2.27, -2.09, 1.53], "Mo29": [-0.25, -0.24, -3.59], "N286": [-3.36, -1.15, 1.56], "N123": [-0.63, -0.2, 4.69], "B250": [-4.72, -1.62, 1.43]}, "top, those over 0.1 Å from the start": {"H332": [0.0, 0.0, 0.0], "H331": [-0.99, -0.34, -0.44], "N155": [0.42, 0.15, 1.12], "B118": [-1.06, -0.37, 0.92], "B160": [0.67, 1.58, 1.27], "B154": [1.5, -0.83, 1.28], "N113": [-1.27, -1.78, 1.25], "N119": [-2.1, 0.62, 1.26], "S17": [-0.43, 1.49, -2.06], "S14": [0.46, -1.58, -2.06], "N161": [-0.44, 2.49, 1.29], "N149": [1.2, -2.23, 1.29], "B112": [-0.18, -2.7, 1.29], "B124": [-1.81, 2.01, 1.3], "N209": [2.02, 2.03, 1.32], "N203": [2.84, -0.34, 1.34], "S30": [2.65, 0.71, -2.04], "S6": [-2.65, -0.81, -2.05], "B208": [3.11, 1.08, 1.31], "B97": [-3.44, 0.13, 1.29], "B94": [-2.62, -2.24, 1.3], "Mo29": [0.89, 0.21, -3.58], "N286": [-3.71, -1.29, 1.29], "N123": [-0.99, -0.34, 4.62], "B250": [-5.06, -1.76, 1.33]}, "end, those over 0.1 Å from the start": {"H332": [0.73, 0.26, -0.17], "H331": [-1.15, -0.39, -0.53], "N155": [0.5, 0.19, 0.84], "B118": [-1.01, -0.34, 0.7], "B160": [0.73, 1.64, 1.2], "B154": [1.58, -0.8, 1.21], "N113": [-1.19, -1.73, 1.23], "N119": [-2.02, 0.66, 1.21], "S17": [-0.68, 1.39, -2.07], "S14": [0.21, -1.69, -2.06], "N161": [-0.37, 2.53, 1.26], "N149": [1.27, -2.19, 1.27], "B112": [-0.12, -2.66, 1.27], "B124": [-1.75, 2.04, 1.26], "N209": [2.09, 2.07, 1.29], "N203": [2.91, -0.3, 1.32], "S30": [2.41, 0.61, -2.06], "S6": [-2.89, -0.92, -2.06], "B208": [3.18, 1.12, 1.3], "B97": [-3.36, 0.18, 1.29], "B94": [-2.54, -2.19, 1.31], "Mo29": [0.64, 0.1, -3.59], "N286": [-3.63, -1.24, 1.3], "N123": [-0.91, -0.31, 4.61], "B250": [-4.99, -1.71, 1.35]}}, "run_times": ["r²SCAN relaxation in our DFT code (330 atoms): 127 s on 16 vCPUs (AMD EPYC).", "r²SCAN single point with a search for lower states in our DFT code (330 atoms): 428 s on 16 vCPUs (AMD EPYC).", "sketches of the reaction's routes from a model of springs: 3 s on 2 vCPUs (Intel Xeon).", "searches for saddles and their ends with a learned potential, and not DFT (332 atoms): 21 s on one shared H100.", "r²SCAN single point in our DFT code, 3 runs (332 atoms): 68 to 127 s each on 16 vCPUs (Intel Xeon).", "r²SCAN relaxation of a reaction's end in our DFT code, 6 runs (332 atoms): 20 to 28 s each on one H100.", "search of the reaction's routes with the learned potential PET-MAD (332 atoms): 1,917 s on 16 vCPUs (AMD EPYC).", "r²SCAN elastic band in our DFT code (332 atoms): 143 s on one H100.", "r²SCAN single point with a search for lower states in our DFT code, 3 runs (332 atoms): 26 to 50 s each on one H100.", "HSE06 relaxation in our DFT code (330 atoms): 251 s on 32 vCPUs (AMD EPYC).", "HSE06 single point with a search for lower states in our DFT code (330 atoms): 51 s on one H200.", "HSE06 relaxation of a reaction's end in our DFT code, 2 runs (332 atoms): 19 to 26 s each on one H100.", "HSE06 elastic band in our DFT code (332 atoms): 194 s on one H100.", "HSE06 single point with a search for lower states in our DFT code, 3 runs (332 atoms): 57 to 63 s each on one H100.", "HISS single point with a search for lower states in our DFT code, 4 runs (330 to 332 atoms): 79 to 92 s each on one H100.", "RPBE single point with a search for lower states in our DFT code, 4 runs (330 to 332 atoms): 14 to 15 s each on one H100.", "r²SCAN displacements of hydrogen in our DFT code, 3 runs (332 atoms): 432 to 734 s each on 16 vCPUs (AMD EPYC, Intel Xeon)."]}